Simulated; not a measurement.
{"what": "the Si 2p and O 1s XPS lines at a defect", "defect": "a dangling bond on Si, backed by three Si", "place": "0.9 Å into the Si from interface 2, squeezed Si(001) under SiO₂", "stack": "SiO₂ on squeezed Si(001)", "series": ["XPS lines: the dangling bond left at site 110 in a stack of SiO₂ on Si(001) (model 3), and in stacks of the same bonding, by the stack's biaxial strain", "XPS lines: the dangling bonds of one stack, in a stack of SiO₂ on squeezed Si(001)"], "model": "The clean cell has 208 atoms and is 10.7 × 10.7 Å in the plane. It repeats 18 Å of Si and 12 Å of amorphous SiO₂, with no vacuum. In the plane the Si is squeezed by 1.5% from r²SCAN's lattice constant (a = 5.444 Å), and the oxide with it. The film is one small, fully bonded network of about 2.2 g/cm³, which stands in for the glass. The channel's atoms with one, two and three bonds to O number 2, 5 and 2 at interface 1, and 2, 5 and 0 at interface 2. The cell has the bonds of a model of SiO₂ on Si(001). That is one of 48 networks that were annealed by switching bonds under a model of springs, with six H atoms on chosen sorts of site. The learned potential PET-MAD relaxed the lowest, and r²SCAN chose among eight for a low energy, a clean gap, a small field in the channel and a usual density. The cell was aged until 47 anneals and pushes with PET-MAD proposed nothing that r²SCAN put 0.01 eV lower. r²SCAN then relaxed its atoms and its period. A real interface has many local structures, and this is only one. The disorder of so small a cell leaves a built-in field of about 0.5 V/nm in the film, in HSE06, which shifts its levels with depth.", "method": "XPS binding energies by ΔSCF in VASP 6.6.1, with plane waves to 420 eV and PAW potentials, in the screened hybrid HSE06, the meta-GGA r²SCAN and the GGA PBEsol, each self-consistent. A binding energy is the total energy with one core electron taken from one atom, less the ground state's, with the atoms held. The valence electrons relax about the hole. The hole is spherical and has no spin, and the other core electrons are frozen, so there are no multiplets, spin–orbit splittings, satellites or widths. The structures were relaxed beforehand in our DFT code's HSE06. The runs have the one k-point (¼, ¼, ¼). The electron leaves the cell, and the hole's periodic images are removed by this study's own solution of Komsa and Pasquarello's model, with the layers' calculated optical permittivities. That leaves a lone hole at its nearest interface, with the thick layer on each side going on for ever, and with any layer of under 8.5 Å between them as it is. No layer has free carriers. The defect has the lowest form that a search found near its site, from starts that were built by rule or proposed by learned potentials. It's named as it was built, and its bonds show what it became. Only a few of the added and near atoms have a hole. Most near ones were picked for a bond to an added atom or for the largest change of their potential in our DFT code, so they aren't typical. Each charge has the spin that a search for lower electronic states found in our DFT code, and keeps it with the hole. Of the charges that stayed at the defect, those given are up to three that HSE06 has lowest as the Fermi level crosses the gap of Si, with the one at its top, and the neutral one of a bare O vacancy. None under −4 was tried, and those over +4 only for some impurities and added protons. The defect's own images are removed by that model too, with static permittivities, and its cell is lined up with the clean stack at the far atoms. The PAW files are H, O and Si_GW. VASP's warning from BRMIX comes once, as a charged cell's run starts from neutral atoms' densities, and is harmless there. Where mixing didn't settle, a run went on by direct minimisation, and any error from FEXCP is that first try's.", "known_errors": "Against measurements, this study's HSE06 values (r²SCAN's at metals) were off on average by 0.32 eV (28.4%) in 55 shifts of atoms at interfaces or defects (with the right sign in 50 of the 51 of 0.3 eV or more), 0.33 eV (12.1%) in 16 shifts between layers (with the right sign in 16 of the 16 of 0.3 eV or more) and 0.42 eV (42% of a typical shift of 1 eV) in 38 lines counted from another element's or from a metal's Fermi level. Our marks are 25% with nine right signs in ten for each of the first two groups, and 0.5 eV for the third. By those, the first misses. Without GeO₂'s values, whose miss led us to change Ge's PAW file, the first group was 0.29 eV (26.6%) off, and the first misses. 49 more measured values have no calculated one. A measured peak's assignment to a bonding is itself often inferred, and some were measured on another shell, as Ga's and Ge's 3d. Of the shifts in the first two groups, Si's 36 were 0.20 eV (10.8%) off; O's 12 were 0.50 eV (32.1%) off. As a test of the frozen core, HSE06's shifts between gas molecules were set against all-electron ΔSCF in PySCF: Si 2p was, on average over 5 shifts, 0.26 eV (12%) too large; O 1s was, on average over 15 shifts, 0.02 eV (1%) off. In r²SCAN, a cell of twice the area moved six shifts in three clean stacks by up to 0.04 eV (4% of a shift of 1 eV), and a 4 × 4 mesh of k-points by up to 0.01. A shift between two layers includes this model's interface dipole. Its error can only be judged from the band offsets, which have the functional's own error too. Over this study's defects the size checks average 0.02, 0.03 and 0.07 eV at charges 0, ±1 and ±2 (about 9, 3 and 6% of the initial-state changes), though far-reaching forms have none. At ±3 and ±4, where few have one, the correction for the defect's images averages 0.4 eV (25%). No higher charge has one, so those are the least sure. ", "notes": ["An unpaired electron splits the lines of the atoms that it lies on, and the values are of the mean.", "No value is given where it wasn't run, as r²SCAN's hole had drawn electrons into an empty level. That is so in HSE06 for Si7 in charge 0.", "No value is given where the hole pulls an empty level under the filled ones, and draws electrons into it, which sudden photoemission need not do. That is so in r²SCAN and PBEsol for Si7 in charge 0."], "conventions": "A shift is positive where the binding energy is higher, and counts from a layer's mean line in the clean stack: Si 2p from that of the Si and O 1s from that of the amorphous SiO₂. A mean line is that of the layer's regular inner atoms, with their mean initial state and the mean screening of up to three of them. A shift's initial-state part is that of the core's Kohn–Sham level in the ground state, and its final-state part is the rest, which comes from how the hole is screened. Each binding energy is calculated as a difference from the same line in a gas, and put on an absolute scale by the measured Si 2p at 107.3 eV in SiH₄ (as given in Ozaki, arXiv:1607.05544, 2016) and O 1s at 539.9 eV in H₂O (as given in Huang, J. Chem. Theory Comput., 20, 7990, 2024). A shift uses no measured value. The valence edge of Si is its bulk's, at the layer's middle in the clean stack, in each functional's own bands, and a crystal's includes spin–orbit coupling. Its distance from this cell's last filled level is our DFT code's, with r²SCAN's for PBEsol. A measurement from the Fermi level is higher by that level's height over the edge. An IAO charge is an atom's charge in our DFT code's intrinsic atomic orbitals, in HSE06, without the hole. Atoms keep their numbers in the clean stack. A depth counts from the plane that divides two layers, which an interface's own atoms can lie on either side of. Both interfaces are squeezed Si(001) under SiO₂. Added atoms follow the last. A change is an atom's binding energy with the defect, less its own in the clean stack. Places in Å count from the defect's centre, with z across the layers. A size check is what a cell of twice the area, relaxed again, would add to a line's initial-state part, going by the potential at that atom in our DFT code's HSE06. The values don't include it.", "mean_lines_of_the_clean_stack": [{"line": "Si 2p", "layer": "Si", "inner_atoms": 72, "of_which_a_hole_counts_in_the_mean": 1, "shift_eV": "the zero", "Si 2p binding energy from the valence edge of Si, eV": {"HSE06": 99.18, "r²SCAN": 99.31, "PBEsol": 99.63}, "standard_deviation_of_their_initial_state_shifts_in_PBEsol_eV": 0.08, "slope_of_the_layer's_initial_state_shifts_along_z_in_PBEsol_eV_per_nm": -0.03, "part of the line that is screening by the other layers, in the continuum model, eV": 0.02}, {"line": "Si 2p", "layer": "amorphous SiO₂", "inner_atoms": 17, "of_which_a_hole_counts_in_the_mean": 3, "shift_eV": {"HSE06": 4.2, "r²SCAN": 4.31, "PBEsol": 3.92}, "Si 2p binding energy from the valence edge of Si, eV": {"HSE06": 103.37, "r²SCAN": 103.62, "PBEsol": 103.55}, "standard_deviation_of_their_initial_state_shifts_in_PBEsol_eV": 0.21, "slope_of_the_layer's_initial_state_shifts_along_z_in_PBEsol_eV_per_nm": 0.63, "part of the line that is screening by the other layers, in the continuum model, eV": -0.21}, {"line": "O 1s", "layer": "amorphous SiO₂", "inner_atoms": 28, "of_which_a_hole_counts_in_the_mean": 3, "shift_eV": "the zero", "O 1s binding energy from the valence edge of Si, eV": {"HSE06": 532.43, "r²SCAN": 532.74, "PBEsol": 532.91}, "standard_deviation_of_their_initial_state_shifts_in_PBEsol_eV": 0.15, "slope_of_the_layer's_initial_state_shifts_along_z_in_PBEsol_eV_per_nm": 0.63, "part of the line that is screening by the other layers, in the continuum model, eV": -0.21}], "the_same_atoms_in_the_clean_stack": [{"atom": "Si7", "place": "0.8 Å into the Si from interface 2", "bonds_angstrom": {"H110": 1.478, "Si15": 2.341, "Si16": 2.351, "Si8": 2.385}, "iao_charge": 0.1, "Si 2p shift, eV": {"HSE06": 0.14, "r²SCAN": 0.16, "PBEsol": 0.1}, "parts_of_PBEsol's_shift_eV": {"initial_state": -0.1, "final_state": 0.2}}, {"atom": "O185", "place": "0.8 Å into the amorphous SiO₂ from interface 2", "bonds_angstrom": {"Si129": 1.62, "Si8": 1.658}, "bond_angles_degrees": [130], "iao_charge": -0.89, "O 1s shift, eV": {"HSE06": -1.15, "r²SCAN": -1.16, "PBEsol": -1.13}, "parts_of_PBEsol's_shift_eV": {"initial_state": -0.06, "final_state": -1.07}}], "with_the_defect": [{"charge": "0", "net_spin_moment_mu_B": 1, "hirshfeld_spins_in_dft's_HSE06": {"Si7": 0.56}, "Fermi levels at which our DFT code's HSE06 has it lowest of the charges that stayed at the defect, in eV over the valence edge of Si where that layer comes nearest, in a gap of 0.95 eV": [0.0, 0.8], "place": "0.9 Å into the Si from interface 2", "atoms_with_a_hole": [{"atom": "Si7", "which": "0.0 Å from the defect's centre", "place": "0.9 Å into the Si from interface 2", "bonds_angstrom": {"Si15": 2.327, "Si16": 2.33, "Si8": 2.381}, "bond_angles_degrees": [108, 109, 110], "iao_charge": -0.01, "size_check_eV": -0.01}, {"atom": "O185", "which": "3.3 Å from the defect's centre", "place": "0.8 Å into the amorphous SiO₂ from interface 2", "bonds_angstrom": {"Si129": 1.621, "Si8": 1.656}, "bond_angles_degrees": [130], "iao_charge": -0.89, "O 1s shift, eV": {"HSE06": -1.14, "r²SCAN": -1.16, "PBEsol": -1.15}, "parts_of_PBEsol's_shift_eV": {"initial_state": -0.06, "final_state": -1.09}, "change_eV": {"HSE06": 0.01, "r²SCAN": 0.0, "PBEsol": -0.02}, "parts_of_PBEsol's_change_eV": {"initial_state": 0.01, "final_state": -0.03}, "size_check_eV": 0.0}], "near_atoms_angstrom": {"Si7": [0.0, 0.0, 0.0], "Si15": [-1.86, 0.84, 1.12], "Si16": [0.86, -1.82, 1.17], "Si8": [1.65, 1.71, -0.1], "O175": [-2.16, -2.09, -1.18], "O185": [1.86, 2.19, -1.67], "Si23": [-0.61, 2.17, 2.59], "Si24": [2.23, -0.54, 2.56], "O186": [-0.35, -1.97, -3.08], "Si11": [3.47, 0.84, 1.13], "Si14": [0.83, 3.43, 1.27], "Si128": [-1.93, -1.98, -2.79], "Si4": [-3.45, 1.94, -0.23], "Si6": [1.96, -3.51, -0.03], "Si32": [0.81, 0.8, 3.88], "Si20": [-3.2, -0.59, 2.44], "Si21": [-0.47, -3.15, 2.59]}, "PBEsol's initial-state changes of the near atoms' lines, with no hole, eV": {"Si7 2p": 0.26, "Si15 2p": 0.04, "Si16 2p": 0.0, "Si8 2p": 0.08, "O175 1s": 0.03, "O185 1s": 0.01, "Si23 2p": 0.03, "Si24 2p": 0.02, "O186 1s": 0.02, "Si11 2p": 0.01, "Si14 2p": 0.02, "Si128 2p": 0.01, "Si4 2p": -0.01, "Si6 2p": 0.0, "Si32 2p": -0.01, "Si20 2p": 0.0, "Si21 2p": -0.01}}, {"charge": "−1", "net_spin_moment_mu_B": 0, "Fermi levels at which our DFT code's HSE06 has it lowest of the charges that stayed at the defect, in eV over the valence edge of Si where that layer comes nearest, in a gap of 0.95 eV": [0.8, 0.95], "place": "0.5 Å into the Si from interface 2", "atoms_with_a_hole": [{"atom": "Si7", "which": "0.0 Å from the defect's centre", "place": "0.5 Å into the Si from interface 2", "bonds_angstrom": {"Si15": 2.362, "Si16": 2.369, "Si8": 2.382}, "bond_angles_degrees": [100, 100, 101], "iao_charge": -0.29, "Si 2p shift, eV": {"HSE06": -1.42, "r²SCAN": -1.38, "PBEsol": -1.18}, "parts_of_PBEsol's_shift_eV": {"initial_state": -1.1, "final_state": -0.08}, "change_eV": {"HSE06": -1.56, "r²SCAN": -1.54, "PBEsol": -1.28}, "parts_of_PBEsol's_change_eV": {"initial_state": -1.0, "final_state": -0.28}, "size_check_eV": 0.0}, {"atom": "O185", "which": "3.3 Å from the defect's centre", "place": "0.8 Å into the amorphous SiO₂ from interface 2", "bonds_angstrom": {"Si129": 1.607, "Si8": 1.671}, "bond_angles_degrees": [135], "iao_charge": -0.9, "O 1s shift, eV": {"HSE06": -1.73, "r²SCAN": -1.71, "PBEsol": -1.61}, "parts_of_PBEsol's_shift_eV": {"initial_state": -0.55, "final_state": -1.06}, "change_eV": {"HSE06": -0.58, "r²SCAN": -0.56, "PBEsol": -0.47}, "parts_of_PBEsol's_change_eV": {"initial_state": -0.48, "final_state": 0.01}, "size_check_eV": 0.0}], "near_atoms_angstrom": {"Si7": [0.0, 0.0, 0.0], "Si15": [-1.71, 0.85, 1.39], "Si16": [0.88, -1.67, 1.44], "Si8": [1.65, 1.7, 0.24], "O175": [-2.12, -2.08, -0.85], "O185": [1.94, 2.28, -1.29], "O186": [-0.32, -1.98, -2.81], "Si128": [-1.88, -1.94, -2.45], "Si23": [-0.56, 2.22, 2.9], "Si24": [2.28, -0.5, 2.87], "Si4": [-3.36, 1.97, 0.13], "Si11": [3.52, 0.9, 1.46], "Si14": [0.9, 3.47, 1.61], "Si6": [1.99, -3.42, 0.33], "O146": [2.27, -1.39, -2.94], "O167": [-2.55, -0.58, -3.0], "O161": [-2.78, 2.67, -1.25]}, "PBEsol's initial-state changes of the near atoms' lines, with no hole, eV": {"Si7 2p": -1.0, "Si15 2p": -0.45, "Si16 2p": -0.48, "Si8 2p": -0.53, "O175 1s": -0.3, "O185 1s": -0.48, "O186 1s": -0.31, "Si128 2p": -0.27, "Si23 2p": -0.4, "Si24 2p": -0.4, "Si4 2p": -0.37, "Si11 2p": -0.36, "Si14 2p": -0.37, "Si6 2p": -0.38, "O146 1s": -0.3, "O167 1s": -0.27, "O161 1s": -0.33}}], "agreement_of_the_functionals_on_the_changes": {"margin": 0.1, "all methods": {"on_each_atom's_sign": {"agree": 2, "disagree": 0, "too_close_to_tell": 1}, "on_each_pair's_order": {"agree": 3, "disagree": 0}}, "r²SCAN against HSE06": {"on_each_atom's_sign": {"agree": 2, "disagree": 0, "too_close_to_tell": 1}, "on_each_pair's_order": {"agree": 3, "disagree": 0}, "mean_difference": 0.01, "mean_absolute_difference_as_percent_of_the_mean_size": 2.3, "mean_absolute_difference_in_changes_between_atoms_as_percent_of_their_mean_size": 1.9}, "PBEsol against HSE06": {"on_each_atom's_sign": {"agree": 2, "disagree": 0, "too_close_to_tell": 1}, "on_each_pair's_order": {"agree": 3, "disagree": 0}, "mean_difference": 0.12, "mean_absolute_difference_as_percent_of_the_mean_size": 19.5, "mean_absolute_difference_in_changes_between_atoms_as_percent_of_their_mean_size": 19.7}}, "median minutes for one hole on 32 CPUs, with each functional starting from the last one's orbitals": {"PBEsol": 2.4, "r²SCAN": 3.0, "HSE06": 10.5}, "run_times": ["single points of the ground state in VASP, in PBEsol, then r²SCAN, then HSE06, 3 runs (207 to 208 atoms): 1,296 to 2,769 s each on 32 vCPUs (AMD EPYC, Intel Xeon).", "single points with a core hole in VASP, in PBEsol, then r²SCAN, then HSE06, 12 runs (207 to 208 atoms): 728 to 2,057 s each on 32 vCPUs (AMD EPYC, Intel Xeon).", "single points with a core hole in VASP, in PBEsol, then r²SCAN (207 atoms): 469 s on 32 vCPUs (Intel Xeon)."]}